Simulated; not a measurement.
{"formula": "C6H8CdCl2N2", "space_group": "P2_1/m", "property": "vacancy", "of": {"defect": "C vacancy", "site": ["C", "4f", 0.2119, 0.1576, 0.5224], "charge": 0}, "method": {"name": "r²SCAN+rVV10 supercell, relaxed in a fixed cell", "program": "dft", "known_error": "In 25 pure metals the vacancy's energy was 0.3 eV from the measured one on average and up to 1.1 eV off, and five vacancies other than O's in compounds with a gap were 0.2 to 1.1 eV too low; no alloy or metallic compound was checked, and of magnetic compounds only two oxides, whose O vacancies were 0.3 and 0.9 eV too high."}, "notes": ["It is in a supercell of 76 atoms that repeats every 9.7 Å.", "Only the neutral defect was calculated, though in a crystal with a gap a charged one may cost less.", "An element's sites are numbered in the order in which the structure lists them.", "The remaining notes are on the crystal's structure and ground state.", "The gap in r²SCAN+rVV10 is typically 20 to 30% too narrow, by our tests."], "caution": "Some of these results are doubtful; see the notes after them.", "structure": {"cell": {"a": 6.062, "b": 7.517, "c": 9.954, "beta": 107.63}, "sites": [["N", "4f", 0.3421, 0.0587, 0.1892], ["H", "4f", 0.1741, 0.0848, 0.6068], ["H", "4f", 0.2546, 0.5779, 0.4105], ["H", "4f", 0.4015, 0.5655, 0.2211], ["H", "4f", 0.459, 0.1149, 0.1467], ["Cd", "2a", 0, 0, 0], ["C", "4f", 0.2119, 0.1576, 0.5224], ["C", "4f", 0.2573, 0.0663, 0.4125], ["C", "4f", 0.3074, 0.1568, 0.3034], ["Cl", "2e", 0.1135, 0.25, 0.8499], ["Cl", "2e", 0.7607, 0.25, 0.0827]], "relaxed_in": "r²SCAN+rVV10", "starting_structure": "a measured one from the Crystallography Open Database"}, "values": {"formation_energy_with_its_atom_put_in_its_element_eV": 0.74, "element_as": "graphite (space group P6_3/mmc)", "change_of_net_moment_muB": 0.0}, "ground_state": {"method": "r²SCAN+rVV10", "program": "dft", "energy_above_hull_meV_per_atom": 137, "magnetic_order": "none"}, "notes_on_the_results": {"notes": ["Of the sites that DFT relaxed, the cheapest is C1. With no atom moved, it would take 9.29 eV in a run without spin, and perhaps far less with spin.", "Relaxing moves the nearest atom, H, by 0.07 Å inwards. That counts only the distance from the site, and the whole move is up to 1.38 Å. The distances that shorten by 0.4 Å or more, to under 3.6 Å, are 1 C–H from 2.15 to 1.10 Å, 1 C–C from 2.40 to 1.49 Å, 2 C–C from 2.78 to 2.33 Å, 2 C–H from 3.39 to 2.16 Å, 1 C–H from 3.39 to 2.29 Å, 1 H–H from 2.48 to 1.73 Å and 15 more, which may include new bonds. Further out, 1 H and 1 C move by 0.8 to 1.9 Å.", "The crystal's gap in r²SCAN+rVV10 is 3.44 eV, and the vacancy leaves no level deep in it, and no free electrons or holes. Its filled levels lie up to about 0.3 eV above the valence band, so any electrons that it frees lie there or lower.", "A learned potential (PET-OMat) gave DFT its first guesses, and found no other low minimum by pushing the atoms around this vacancy. From the undistorted crystal, DFT reached the same energy. Also relaxed: C3, 1.23 eV higher (its largest move is H's 2.29 Å and its shortest new contact is H–N at 1.02 Å). A further site was relaxed only with that potential, which puts C2 higher, though it can misrank them.", "The crystal lies above a mixture that has elemental C, so C's chemical potential in it may be above the element's, which would raise the energy by as much."]}, "run_times": {"this_property": ["The learned potential PET-OMat, relaxations of a supercell with a vacancy (75 atoms, 3 defect positions): 3.7 min on 16 vCPUs (AMD EPYC).", "r²SCAN+rVV10 relaxation in a fixed cell, 5 runs (8 k-points): from 21 s (76 atoms, 7 steps) to 58 s (75 atoms, 21 steps) on 16 vCPUs (AMD EPYC), summing to 2.9 min.", "r²SCAN+rVV10 single point, 12 runs: from 10 s (38 atoms, 36 k-points) to 24 s (75 atoms, 18 k-points) on 16 vCPUs (AMD EPYC), summing to 3.8 min.", "r²SCAN+rVV10 single point (38 atoms, 16 k-points): 14 s on 4 vCPUs (AMD EPYC).", "Together these used 2.8 vCPU-hours.", "Its runs, timed or not, include those on the perfect crystal, but not any shared ones behind its element's energy."]}}